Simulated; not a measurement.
{"formula": "Ag2MnSe3", "space_group": "C2/c", "property": "electric field gradients and quadrupole couplings", "method": {"name": "r²SCAN", "program": "dft", "known_error": "In our tests on 74 crystals, none a known magnet or with a U, 83 quadrupole couplings lay typically 10% from the measured ones, but small ones can be far off, and in four salts with nearly degenerate d orbitals Fe's Mössbauer splittings were mostly 1.6 to 3 times too large."}, "notes": ["The gradients are for atoms at rest. Vzz is the tensor's principal value of largest size. A coupling is the size of eQVzz/h, for the isotope's tabulated quadrupole moment Q (Stone, IAEA, INDC(NDS)-0833, 2021). A site's number counts its element's sites in the structure's order.", "The gradients are those of the magnetic state, whose order, uneven filling of the orbitals or slight distortion can give a site a gradient or an asymmetry that the structure's symmetry forbids. Where it makes a site's atoms differ, the largest is given. An NQR line leaves out the hyperfine field of that order, which would split it.", "The remaining notes are on the crystal's structure and ground state.", "Without a U, r²SCAN can turn an insulating sulfide or selenide with moments into a metal, as r²SCAN did GaV₄S₈ in our tests, though most such metals had no gap in HSE06 either.", "r²SCAN can give a metal moments that are too large, or that the real one lacks, and can choose the wrong order."], "caution": "Some of these results are doubtful; see the notes after them.", "structure": {"cell": {"a": 11.545, "b": 6.772, "c": 7.007, "beta": 106.43}, "sites": [["Ag", "8f", 0.1631, 0.1303, 0.5579], ["Mn", "4e", 0, 0.5883, 0.25], ["Se", "4e", 0, 0.9615, 0.25], ["Se", "8f", 0.1516, 0.469, 0.0789]], "relaxed_in": "r²SCAN", "starting_structure": "a calculated one from the Alexandria database"}, "values": {"sites": {"Ag": {"Vzz_1e21_V_per_m2": -2.58, "asymmetry": 0.77}, "Mn": {"Vzz_1e21_V_per_m2": 0.85, "asymmetry": 0.97, "isotope": "55Mn", "quadrupole_coupling_size_MHz": 6.77, "highest_NQR_line_MHz": 1.8}, "Se1": {"Vzz_1e21_V_per_m2": 15.4, "asymmetry": 0.17}, "Se2": {"Vzz_1e21_V_per_m2": -3.49, "asymmetry": 0.88}}}, "ground_state": {"method": "r²SCAN", "program": "dft", "energy_above_hull_meV_per_atom": 70, "magnetic_order": "ferromagnetic"}, "notes_on_the_results": {"notes": ["At Mn, a coarser mesh of k-points changes the gradient by 5%.", "By Löwdin's projections, Mn's d orbitals hold 5.41 electrons, and dxy + dx²−y² − (dxz + dyz)/2 − dz² is −0.06, with z along the axis of Vzz. These counts move charge from anions to cations, so they compare only between sites with like neighbours, and to about 0.03 electron. A positive imbalance makes Vzz more positive, but uneven p orbitals, which aren't counted, often outweigh it.", "At Ag, Se1 and Se2, a coarser mesh of k-points may change the gradient by up to a quarter, or by 0.04 × 10²¹ V/m² where it is small.", "Where the asymmetry is near 1, Vzz's sign and axis say little.", "The remaining notes are on the crystal's structure and ground state.", "The crystal's relaxation moved far from the starting structure."]}, "run_times": {"this_property": ["r²SCAN single point with electric field gradients, 2 runs (12 atoms, spin-polarised): 2.1 min (756 k-points) and 2.9 min (384 k-points) on 16 vCPUs.", "r²SCAN single point (12 atoms, 384 k-points, spin-polarised): 2.2 min on 16 vCPUs (Intel Xeon).", "Together these used 1.9 vCPU-hours."]}}